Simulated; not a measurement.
{"formula": "Ba2YCr3O7", "space_group": "Pmmm", "property": "magnetocrystalline anisotropy and orbital moments", "method": {"name": "r²SCAN with spin–orbit coupling, in the projected form, by second variation", "program": "dft", "known_error": "Our tests hardly cover such a crystal, and so don't give its error. r²SCAN has no unique form for spins that can tilt. On 60 random magnets with small cells, in the DFT code but with older PAW data and coarser k-meshes, the spin–orbit part in its multicollinear form, which we trust less, differed from the projected form's by a median of 21%, and had the other sign for 6. In the projected form, second variation came within 10% of self-consistent runs for 56 of the 58 of those that had both."}, "notes": ["The anisotropy is for 0 K, and includes the dipolar energy. We haven't tested the orbital moments against measurements.", "The remaining notes are on the crystal's structure and ground state.", "In our tests on oxides, the gap in r²SCAN with a U missed measured ones by 0.5 eV on average, and was about as often too wide as too narrow.", "r²SCAN+U can choose the wrong magnetic order, or give one to a crystal that really has none."], "caution": "Some of these results are doubtful; see the notes after them.", "values": {"anisotropy_constant_MJ_per_m3": 0.037, "anisotropy_energy_meV_per_magnetic_atom": 0.014, "easy_axis": "a", "hard_axis": "b", "direction_is_clear_of_the_known_error": false, "orbital_moments_μB": {"spins along a": {"Cr1": -0.026, "Cr2": -0.02}, "spins along c": {"Cr1": -0.012, "Cr2": -0.023}}}, "structure": {"cell": {"a": 3.884, "b": 3.96, "c": 11.391}, "sites": [["Ba", "2q", 0, 0, 0.3191], ["Y", "1a", 0, 0, 0], ["Cr", "1h", 0.5, 0.5, 0.5], ["Cr", "2t", 0.5, 0.5, 0.1471], ["O", "1d", 0.5, 0, 0.5], ["O", "2r", 0, 0.5, 0.1246], ["O", "2s", 0.5, 0, 0.125], ["O", "2t", 0.5, 0.5, 0.3233]], "relaxed_in": "r²SCAN+U (U = 1 eV on Cr)", "starting_structure": "a calculated one from the Materials Project"}, "ground_state": {"method": "r²SCAN+U", "program": "dft", "energy_above_hull_meV_per_atom": 54, "magnetic_order": "antiferromagnetic"}, "notes_on_the_results": {"notes": ["In the calculated order, spins are parallel out to 3.35 Å, and opposed in all of the Cr1–Cr1 pairs at 3.88 Å and in all of the Cr2–Cr2 pairs at 3.88 Å. An element's sites are numbered as they come in the structure. The real crystal's pattern can be another.", "These values may be far off, even in sign, since it is an insulator whose Cr has 4 of one spin's d orbitals, and none of the other's, over 80% full.", "Spin–orbit coupling is added to the collinear state by second variation. In r²SCAN the spin moments within atomic spheres are Cr1 ±2.74, Cr2 ±2.46, O4 ±0.03 μB. This calculation leaves out the U, so its moments and gap differ from the ground state's. Without spin–orbit coupling, and on a rough k-mesh, the gap is about 0.9 eV.", "The easiest direction comes out as a. Spins along c cost 0.0135 meV per magnetic atom more, and along b, the hardest, 0.1020. The barrier between the first two is K = 0.0371 MJ/m³, to within about 0.0003 from the k-points and their smearing. K is less than semilocal functionals usually miss by in an insulator, so which direction is easier isn't settled.", "In meV per magnetic atom, the energy along c less that along a is made of +0.0386 from spin–orbit coupling in second variation and −0.0251 from the dipolar fields between the atoms (without a sample's shape). Half the change in each element's spin–orbit energy is Ba +0.0020, Y −0.0003, Cr +0.0346, O +0.0016. That splits what two elements cause together equally between them, and would add up to the first part if second order were exact.", "Orbital moments are means over a site's atoms, projected on orthogonalised (Löwdin) atomic orbitals, in second variation, and positive where parallel to the atom's spin.", "The dipolar part is summed over the spin density of the run without spin–orbit coupling. It leaves out each atom's field on itself, taking an atom to be all the points that lie nearest to it. With touching spheres as the atoms, it would be −0.0238 meV per magnetic atom, in place of −0.0251.", "In its projected form, r²SCAN sees the spin density only along the direction that is being tested, so a tilt of the spins away from that direction has no exchange field.", "The finest k-mesh has 600 points, with a smearing of 0.05 eV. The directions are compared by their free energies at that smearing. The PAW data and the cutoff, of 594 eV, are the defaults of the DFT code.", "The remaining notes are on the crystal's structure and ground state.", "The lowest calculated mixture of competing phases rests on the fitted energy of Cr, with which that metal's compounds are usually off by 0.1 eV for each of its atoms, and seldom by over 0.3. Alloys and other metal-rich compounds of Cr are left out in r²SCAN+U, and one of them might lower the mixture."]}, "run_times": {"this_property": ["r²SCAN single point, 2 runs (26 atoms, spin-polarised): 38 s (32 k-points) and 48 s (75 k-points) on 8 vCPUs (Intel Xeon).", "NumPy and SciPy, dipolar sum over the spin density: 29 s on 8 vCPUs (Intel Xeon).", "r²SCAN single point with force-theorem magnetic anisotropy, continued from the converged state (26 atoms, 75 k-points, 600-point k-mesh for the non-self-consistent bands, spin-polarised): 10 min on 8 vCPUs (Intel Xeon).", "Together these used 97 vCPU-minutes."]}}